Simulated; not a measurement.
{"formula": "Sr4Al6O12S", "space_group": "I-43m", "property": "band gap", "method": {"name": "HSE06, without phonons or spin–orbit coupling, but for the values that name the coupling", "program": "dft"}, "values": {"band_gap_eV": 4.45, "gap_type": "direct", "valence_top_at": "Γ", "conduction_bottom_at": "Γ", "least_direct_gap_eV": 4.45, "band_gap_with_spin_orbit_eV": 4.44}, "structure": {"cell": {"a": 9.273}, "sites": [["Sr", "8c", 0.1848, 0.1848, 0.1848], ["Al", "12d", 0.25, 0.5, 0], ["O", "24g", 0.1522, 0.1522, 0.4474], ["S", "2a", 0, 0, 0]], "relaxed_in": "r²SCAN", "starting_structure": "a calculated one from the Materials Project"}, "ground_state": {"method": "r²SCAN", "program": "dft", "energy_above_hull_meV_per_atom": 9, "band_gap_eV": 3.77, "magnetic_order": "none"}, "notes_on_the_results": {"notes": ["The valence bands are as high at N, to within 0.01 eV.", "The gap with spin–orbit coupling is HSE06's, less the 0.01 eV that the coupling takes from the gap in r²SCAN on this structure."], "on_the_method": {"known_error": "In our tests on crystals other than halides to which it gave 4 to 6 eV, HSE06 missed 14 measured band gaps by 0.4 eV on average, nearly always too narrow, and 28 edges of absorption by as much, either way."}}, "run_times": {"this_property": ["HSE06 single point with band energies (23 atoms, 3×3×3 k-mesh, bands at 1 k-point): 51 s on 16 vCPUs (AMD EPYC).", "r²SCAN+SOC single point with band energies (23 atoms, 3×3×3 k-mesh, with a search for the band edges): 3.1 min on 16 vCPUs (AMD EPYC).", "Together these used 63 vCPU-minutes.", "Of these, the runs added for a study of the band edges with spin–orbit coupling used 50 vCPU-minutes."]}}